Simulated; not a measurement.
{"material": "amorphous SiO₂/largely crystalline HfO₂ with an oxide layer of 50% Nd and 50% U, at 3.6×10¹⁴ cations/cm²", "family": "thinner and thicker dipole layers between amorphous silica and largely crystalline hafnia", "design": {"dopant": "U", "codopant": "Nd", "share": 50, "cations": 4}, "added_cations_1e14_per_cm2": {"Nd": 1.81, "U": 1.81}, "method": "Learned potentials made this structure. NEP89 quenched the two films, and PET-MAD relaxed them, and then, with every mass set to 25 u, melted the middle of the stack at 5000 K, held it at 3200 K for 4.5 ps, cooled it to 1400 K in 9 ps and then to 100 K, and relaxed it. r²SCAN in our DFT code at 500 eV (PAW, Γ point, dipole correction) then relaxed it for up to 12 steps, towards 0.12 eV/Å. Atoms tagged 0 stayed where the potentials put them, and those tagged 2 moved as one body. The undoped stacks' and crystalline oxides' values were calculated beforehand in our DFT code, with the same PAW files. A threshold shift is the vacuum step of a blank, which is the same stack with a layer of HfO₂, less this stack's. The learned potential is poor for open 4f shells, so it melted La in place of Nd, and only the DFT relaxation tells the two apart. There Nd is trivalent, with its 4f electrons held in the core, so their levels are left out of the gap. The blank's layer has as many cations as this one. What HSE06 adds to the blank is taken from a blank with eight. No cell was tested for whether bonds still join the silica to the hafnia.", "check_against_measurements": "At this dose the method failed its check. With La, Al and Y, mean shifts from the blank were 0.165 V off, where predicting no shift gives 0.166, though the three came out in the measured order. From the stack with no layer, which wasn't the check's zero, they were 0.05 V off. The measured values were interpolated or scaled from other doses, and the other elements and quantities are unchecked at this one. No measured shift was compared for Nd. No measured shift was compared for U.", "limits": "There is no silicon channel, gate metal or fixed charge, and the layer was put at the interface by hand. The potentials have no explicit long-range electrostatics. PET-MAD's energies favour large dipoles more than r²SCAN's do, so it probably exaggerates differences between layers. The slab's free faces can set its gap. The melt's height is fixed by an assumed volume for each oxide, which the added thickness mostly repeats.", "note": "This is one small glass. Its step scatters from glass to glass by 0.6 to 1.2 V, depending on the layer, so only the mean of many is a prediction. A state's shares are as our DFT code divides it among the atoms, and another division would give other shares.", "caution": "Some of these results are doubtful; see the notes after them.", "zero_of_the_shifts": "The blank only adds HfO₂ to HfO₂, which should shift nothing, yet its vacuum step lies 0.21 ± 0.05 V from that of the stack with no layer, for an unknown cause. So the zero of these shifts is unsure by about that much, and those from the blank were mostly more negative than the measured ones.", "threshold_shift_of_all_cells_V": {"mean": -0.228, "standard_error": 0.063, "cells": 125, "mean_from_the_stack_with_no_layer": -0.016}, "r2SCAN": {"vacuum_step_hafnia_less_silica_eV": -0.986, "slab_gap_eV": 1.266, "highest_filled_state_shares": {"O": 0.94, "Si": 0.0, "Hf": 0.06, "Nd": 0.0, "U": 0.0}, "lowest_empty_state_shares": {"O": 0.1, "Si": 0.0, "Hf": 0.0, "Nd": 0.0, "U": 0.9}, "threshold_shift_V": 0.067, "largest_force_left_eV_per_angstrom": 0.134, "dopants": {"Nd": {"effective_coordination_number": 5.47, "oxygen_bond_angstrom": 2.367, "share_of_its_oxygens_on_Si": 0.67, "share_of_its_oxygens_on_Hf": 0.42}, "U": {"effective_coordination_number": 4.88, "oxygen_bond_angstrom": 2.039, "share_of_its_oxygens_on_Si": 0.45, "share_of_its_oxygens_on_Hf": 0.45}}, "Si_O_Si_bridges": 41, "oxygens_on_one_Si": 14, "O_O_bonds": 0}, "structure_from_the_learned_potentials": {"cell_angstrom": [10.5, 10.5, 28.0], "elements": "O Si O Si O O O O O O Si O Si O O O O Si O Si O O O Si O O Si O O O O Si Si Si O O Si O Si O O O O O O O Si Si Si O Si O Si Si O Si O O O O Si O Si Si O O O O O O Si O O Hf O O Hf Hf Hf Hf O Hf O O Hf O Hf Hf Hf Hf O Hf O O O Hf O O Hf Hf O O O O O O O O O O O Hf Hf O O O O O Hf O Hf Hf O Hf Hf O O O Hf O O O O O O O Hf O O O O O O O O O Nd U Nd O O O O U O O O", "tags": "0111001110100100101001000110011000001110001100011101000001111011111110112112122221121222211112211221122221221212112122212112111222211211111212111111111111111", "positions_angstrom": [[3.092, 1.121, 7.597], [6.89, 6.511, 12.716], [5.392, 5.698, 9.716], [7.178, 8.847, 11.133], [2.183, 6.984, 5.806], [3.866, 6.94, 7.847], [5.674, 1.551, 12.539], [7.222, 7.228, 11.332], [2.497, 0.135, 12.354], [9.058, 6.115, 8.515], [2.975, 10.1, 10.905], [5.565, 9.463, 7.439], [1.804, 0.98, 8.563], [0.594, 6.996, 10.588], [3.583, 2.873, 5.783], [0.832, 9.074, 6.445], [9.412, 2.303, 10.252], [8.568, 6.41, 7.005], [1.966, 10.312, 9.64], [7.041, 9.083, 8.001], [3.903, 4.361, 8.08], [7.792, 3.245, 17.233], [1.005, 6.893, 8.118], [4.42, 4.039, 6.566], [9.868, 6.897, 6.116], [6.138, 5.098, 12.243], [5.593, 8.93, 13.593], [9.535, 0.22, 5.436], [8.294, 2.97, 8.066], [0.254, 4.575, 9.763], [4.298, 0.55, 10.489], [8.001, 0.454, 5.969], [0.483, 0.132, 6.171], [3.167, 1.306, 5.992], [6.786, 10.088, 5.231], [8.024, 4.979, 6.382], [3.826, 3.134, 15.724], [4.978, 3.254, 10.773], [5.406, 1.649, 10.928], [7.524, 7.674, 7.247], [7.779, 2.079, 5.791], [0.487, 0.898, 7.618], [6.941, 9.019, 9.566], [2.413, 6.636, 12.66], [7.997, 10.326, 7.498], [5.934, 3.531, 6.773], [3.774, 6.914, 6.202], [7.982, 2.68, 9.63], [0.562, 2.753, 13.533], [3.007, 8.466, 10.917], [7.532, 3.424, 6.714], [1.938, 2.267, 14.241], [3.947, 5.738, 8.953], [5.308, 9.598, 5.842], [4.627, 8.132, 5.491], [0.841, 7.464, 6.594], [4.285, 0.281, 5.424], [6.817, 1.579, 10.053], [5.842, 9.306, 12.004], [1.518, 2.336, 9.441], [0.375, 3.045, 10.339], [4.343, 5.45, 5.738], [0.073, 6.135, 9.266], [5.968, 4.548, 10.66], [7.437, 4.099, 10.218], [0.369, 6.647, 15.127], [0.731, 2.794, 11.909], [2.87, 5.928, 10.119], [5.207, 3.305, 16.695], [1.712, 0.873, 5.36], [2.18, 7.044, 11.124], [8.436, 9.626, 11.688], [3.83, 3.154, 20.762], [8.563, 10.107, 18.464], [4.17, 4.126, 14.464], [9.031, 8.4, 22.716], [1.291, 5.287, 17.571], [10.327, 3.149, 22.345], [2.416, 8.402, 21.244], [5.079, 3.15, 22.346], [6.551, 10.15, 20.954], [2.82, 0.342, 14.316], [5.686, 7.236, 13.571], [9.08, 6.649, 20.759], [4.59, 10.058, 18.71], [9.03, 1.402, 22.716], [10.327, 6.649, 22.344], [10.329, 10.149, 22.345], [7.664, 1.4, 21.241], [6.514, 4.997, 17.258], [5.227, 8.209, 18.968], [3.846, 3.084, 18.686], [2.618, 6.829, 16.923], [9.079, 10.148, 20.759], [3.782, 8.403, 22.72], [4.147, 6.66, 18.531], [2.732, 1.527, 19.157], [3.781, 4.906, 22.721], [2.415, 4.903, 21.245], [9.1, 6.561, 18.674], [3.436, 9.747, 17.166], [0.972, 4.9, 22.767], [3.781, 1.403, 22.719], [9.031, 4.901, 22.717], [1.302, 6.652, 20.956], [2.712, 3.673, 16.786], [9.081, 3.15, 20.758], [6.224, 8.399, 22.765], [6.702, 1.75, 15.049], [6.553, 3.149, 20.956], [4.08, 9.156, 14.142], [5.079, 10.149, 22.346], [1.705, 8.731, 17.426], [10.062, 1.638, 14.29], [6.223, 1.399, 22.767], [2.55, 8.327, 19.149], [1.302, 3.15, 20.957], [1.302, 10.152, 20.956], [7.666, 4.9, 21.241], [6.574, 10.172, 17.812], [2.414, 1.401, 21.245], [9.242, 3.259, 18.64], [6.776, 9.524, 14.444], [7.664, 8.4, 21.242], [6.672, 1.582, 17.083], [0.142, 2.186, 17.749], [10.243, 4.436, 16.528], [3.83, 10.151, 20.761], [5.078, 6.649, 22.345], [6.551, 6.649, 20.954], [3.831, 6.653, 20.761], [4.024, 1.565, 15.376], [5.174, 4.875, 18.813], [0.973, 8.4, 22.769], [7.829, 4.961, 19.075], [2.616, 4.943, 19.068], [0.001, 0.947, 16.276], [5.143, 6.331, 16.689], [0.318, 7.123, 17.838], [0.973, 1.399, 22.769], [8.591, 0.545, 16.534], [6.223, 4.899, 22.767], [8.134, 8.287, 19.103], [0.019, 9.881, 17.763], [8.071, 1.472, 19.094], [7.842, 2.979, 12.976], [3.47, 6.591, 14.634], [9.344, 5.514, 15.068], [8.137, 0.496, 13.417], [10.472, 4.224, 13.862], [8.263, 6.452, 13.528], [10.42, 4.895, 19.017], [7.084, 4.634, 15.075], [6.2, 3.272, 13.833], [5.251, 1.606, 18.577], [8.182, 6.283, 16.846], [1.399, 10.099, 15.505]]}, "structure_after_r2SCAN": {"cell_angstrom": [10.5, 10.5, 28.0], "elements": "O Si O Si O O O O O O Si O Si O O O O Si O Si O O O Si O O Si O O O O Si Si Si O O Si O Si O O O O O O O Si Si Si O Si O Si Si O Si O O O O Si O Si Si O O O O O O Si O O Hf O O Hf Hf Hf Hf O Hf O O Hf O Hf Hf Hf Hf O Hf O O O Hf O O Hf Hf O O O O O O O O O O O Hf Hf O O O O O Hf O Hf Hf O Hf Hf O O O Hf O O O O O O O Hf O O O O O O O O O Nd U Nd O O O O U O O O", "tags": "0111001110100100101001000110011000001110001100011101000001111011111110112112122221121222211112211221122221221212112122212112111222211211111212111111111111111", "positions_angstrom": [[3.092, 1.121, 7.597], [7.06, 6.44, 12.636], [5.409, 5.681, 9.68], [7.276, 8.809, 11.093], [2.183, 6.984, 5.806], [3.866, 6.94, 7.847], [5.771, 1.403, 12.448], [7.363, 7.193, 11.264], [2.732, 0.113, 12.439], [9.058, 6.115, 8.515], [3.038, 10.113, 10.924], [5.565, 9.463, 7.439], [1.804, 0.98, 8.563], [0.584, 7.042, 10.563], [3.583, 2.873, 5.783], [0.832, 9.074, 6.445], [9.489, 2.339, 10.267], [8.568, 6.41, 7.005], [1.945, 10.411, 9.742], [7.041, 9.083, 8.001], [3.903, 4.361, 8.08], [7.831, 3.446, 16.9], [1.005, 6.893, 8.118], [4.42, 4.039, 6.566], [9.868, 6.897, 6.116], [6.208, 5.101, 12.146], [5.762, 8.826, 13.6], [9.535, 0.22, 5.436], [8.294, 2.97, 8.066], [0.282, 4.607, 9.792], [4.365, 0.515, 10.408], [8.001, 0.454, 5.969], [0.483, 0.132, 6.171], [3.167, 1.306, 5.992], [6.786, 10.088, 5.231], [8.024, 4.979, 6.382], [3.803, 3.283, 15.434], [5.081, 3.213, 10.817], [5.483, 1.586, 10.854], [7.524, 7.674, 7.247], [7.779, 2.079, 5.791], [0.487, 0.898, 7.618], [6.915, 9.013, 9.559], [2.365, 6.702, 12.616], [7.997, 10.326, 7.498], [5.934, 3.531, 6.773], [3.774, 6.914, 6.202], [8.056, 2.678, 9.624], [0.589, 2.565, 13.39], [3.03, 8.484, 10.848], [7.532, 3.424, 6.714], [1.723, 2.107, 14.484], [3.947, 5.738, 8.953], [5.308, 9.598, 5.842], [4.627, 8.132, 5.491], [0.841, 7.464, 6.594], [4.285, 0.281, 5.424], [6.897, 1.56, 10.001], [5.96, 9.228, 12.015], [1.558, 2.413, 9.318], [0.468, 3.066, 10.299], [4.343, 5.45, 5.738], [0.069, 6.153, 9.266], [6.024, 4.535, 10.591], [7.491, 4.105, 10.161], [0.624, 6.193, 15.187], [0.982, 2.701, 11.819], [2.876, 5.938, 10.116], [5.198, 3.47, 16.384], [1.712, 0.873, 5.36], [2.171, 7.086, 11.084], [8.53, 9.62, 11.589], [3.863, 3.393, 20.414], [8.629, 10.321, 18.163], [4.106, 4.261, 14.164], [9.063, 8.639, 22.368], [1.295, 5.464, 17.161], [10.36, 3.388, 21.997], [2.449, 8.641, 20.896], [5.112, 3.389, 21.998], [6.584, 10.389, 20.606], [3.02, 0.177, 14.438], [5.911, 7.155, 13.557], [9.112, 6.888, 20.411], [4.54, 10.219, 18.338], [9.063, 1.641, 22.368], [10.36, 6.888, 21.996], [10.361, 10.388, 21.997], [7.697, 1.638, 20.893], [6.537, 5.126, 16.982], [5.252, 8.41, 18.574], [3.839, 3.28, 18.368], [2.718, 7.032, 16.625], [9.112, 10.387, 20.411], [3.814, 8.641, 22.372], [4.193, 6.829, 18.212], [2.716, 1.751, 18.807], [3.814, 5.145, 22.372], [2.448, 5.142, 20.897], [9.154, 6.773, 18.361], [3.446, 10.077, 16.622], [1.004, 5.139, 22.419], [3.814, 1.642, 22.371], [9.064, 5.14, 22.369], [1.335, 6.89, 20.608], [2.706, 3.83, 16.49], [9.114, 3.389, 20.41], [6.257, 8.638, 22.416], [6.743, 1.831, 14.86], [6.585, 3.388, 20.608], [4.227, 8.992, 14.113], [5.111, 10.388, 21.998], [1.701, 8.873, 17.076], [9.986, 1.475, 13.93], [6.256, 1.638, 22.419], [2.693, 8.725, 18.768], [1.335, 3.389, 20.609], [1.335, 10.391, 20.608], [7.698, 5.138, 20.893], [6.599, 10.353, 17.536], [2.447, 1.64, 20.897], [9.323, 3.416, 18.285], [6.895, 9.481, 14.463], [7.697, 8.639, 20.893], [6.717, 1.744, 16.898], [0.121, 2.114, 17.613], [10.258, 4.208, 16.354], [3.863, 10.39, 20.413], [5.111, 6.888, 21.997], [6.584, 6.888, 20.606], [3.864, 6.892, 20.412], [4.147, 1.778, 14.939], [5.215, 5.04, 18.514], [1.006, 8.639, 22.42], [7.85, 5.214, 18.732], [2.65, 5.199, 18.702], [0.098, 1.026, 15.988], [5.24, 6.496, 16.394], [0.398, 7.326, 17.57], [1.006, 1.638, 22.421], [8.659, 0.721, 16.241], [6.256, 5.138, 22.419], [8.185, 8.492, 18.742], [0.046, 9.985, 17.471], [8.031, 1.702, 18.745], [7.79, 2.98, 12.783], [3.591, 6.624, 14.466], [9.384, 5.259, 14.892], [8.058, 0.487, 13.278], [10.422, 4.033, 13.639], [8.505, 6.289, 13.323], [10.449, 5.102, 18.639], [7.024, 4.68, 14.765], [6.132, 3.248, 13.619], [5.212, 1.769, 18.272], [8.373, 6.297, 16.451], [1.322, 9.966, 15.233]]}, "notes_on_the_results": {"known_limit": "Where our DFT code holds a lanthanide's 4f shell in the core, it uses pslibrary's PAW files with an added f projector. That projector was set by agreement with VASP, so a repeat in VASP isn't wholly independent. "}, "run_times": ["melt and quench of 2 cells with the learned potential PET-MAD, 64 runs (157 atoms): 1,991 to 5,179 s each on 4 vCPUs (AMD EPYC, Intel Xeon).", "r²SCAN relaxation in our DFT code, 126 runs (157 atoms): 367 to 2,082 s each on 16 vCPUs (AMD EPYC, Intel Xeon).", "HSE06 single point in our DFT code, 4 runs (157 atoms): 545 to 947 s each on 16 vCPUs (AMD EPYC)."]}